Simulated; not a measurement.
{"capacitor": "A film of wurtzite Zn₀.₆₇Mg₀.₃₃O (0001), 8 cation planes thick, at the polar bulk's lattice, between N-ended NbN(111) electrodes", "model": "It's a periodic stack at 0 K, which starts as one domain with abrupt, coherent interfaces, though the search may move their outermost anions. One slab of the electrode joins the film's top to the next image's bottom, which shorts the capacitor. The cell's area is 27.2 Å², each plane has 3 of the film's cations, and the electrodes are strained onto it. The alloy is one ordered arrangement, with the same composition in every layer, and its rarer cations in zigzag chains of neighbours across the film, so its gap can differ from a random alloy's. Unless a change is named, the film starts stoichiometric, in whole bilayers. Polarisation is counted from the flat, layered form's, so it points to the metal-polar face.", "method": "Plane-wave PAW DFT in VASP 6.6.1 at 520 eV, with 6 irreducible k-points, Gaussian smearing of 0.15 eV and no spin. For each face the learned potential PET-MAD proposed structures, from a basin-hopping search of the registry and the outermost atoms' places, at one orientation of the electrode. Where it found several low ones, they were ranked by three DFT steps each, in a film of 6 cation planes whose middle was held as in the bulk. The whole stack's atoms and its third cell vector were then relaxed in r²SCAN+rVV10, with PET-MAD proposing the steps. Every other method is a single point on that structure. A barrier is the distance from the Fermi level to the film's band edge, extrapolated to its outermost cations along the straight line of the electrostatic potential at its middle's atoms, whose slope is the field. In a polar (001) fluorite that line is fitted with a tail from each face, which falls to 31% a plane, so its field is the one that the middle would have without the faces' distortions. r²SCAN+rVV10's edges are those of a crystal that repeats the film's middle, on a Γ-centred mesh and without spin–orbit coupling. Each other method's edges are those, moved by its difference from r²SCAN+rVV10 in the bulk. r²SCAN+rVV10, PBEsol, LDA and RPBE, whose gaps are too small, are each self-consistent in the whole stack. The values with HSE06's edges keep r²SCAN+rVV10's potential and Fermi level in the stack. The polarisation is the Berry phase of the crystal that repeats the middle, and the displacement field adds the electrons' response to the film's field, by PBEsol's optical permittivity. A layer's offset is null where it lacks a fifth or more of the bulk's anions. A contact is a pair within 1.2 times the sum of its covalent radii, and isn't a bond where anions lie between two metals.", "known_errors": "These ideal interfaces miss our marks against measured ones, which are rough, oxidised and full of defects. Our 52 barriers with HSE06's edges are a mean of 0.6 eV (28%) off, counting three that we couldn't calculate as wholly wrong, and their changes between electrodes 0.47 eV (94%), with 71% of signs right. In GaN the Fermi level always came out too near the valence band, by up to 1.2 eV. In our own tests, HSE06 in the whole stack differed from its edges alone by a mean of 0.15 eV, and by up to 0.7 (25%). An electrode twice as thick moved two stacks' barriers by up to 0.07 eV (3%), and Quantum ESPRESSO matched VASP's PBEsol barriers to a mean of 0.01 eV (under 1%). The barriers' changes on switching also miss our mark. Eight are a mean of 0.7 eV (130%) from measured ones, which is worse than guessing no change. SrRuO₃'s screening length on BaTiO₃ is 2.1 and 3.4 times two measured ones. An electrode twice as thick moved two stacks' changes by 0.05 eV (14 and 10%). Faces of nearly the same energy can have very different barriers, and the search can miss a lower one. Between HfO₂, Hf₀.₅Zr₀.₅O₂ and ZrO₂ on one electrode, beyond the usual shift between those films, 30% of the barriers differed by over 0.25 eV (14% of their mean), and the worst by 2.5 eV, which can reverse the change on switching. So such a difference may come from the face that was found, and not from the film or electrode.", "numerical_checks": "The relaxation took 6 DFT points, and left a largest force of 0.027 eV/Å. A single point with spin ended with no moment over 0.05 µB. A finer k-mesh moves PBEsol's barriers by up to 0.023 eV (1.4% of its gap), and the voltage across the film from 0.168 to 0.170 V (by 1%).", "doubts": ["Some of these results are doubtful; see the notes after them."], "the_film's_bulk": {"lattice": "stress-free", "atoms_in_its_cell": 12, "that_cell's_r²SCAN+rVV10_edges_A": [5.607, 5.609, 5.167], "angles_deg": [90.0, 90.0, 120.0], "gaps_eV": {"r²SCAN+rVV10": 2.15, "PBEsol": 1.62, "LDA": 1.66, "RPBE": 1.83, "HSE06": 3.45}, "the_polar_phase's_r²SCAN+rVV10_polarisation_across_the_film_uC_per_cm2": 82.8, "its_PBEsol_optical_permittivity": 4.1}, "the_electrodes": {"crystal": "rock-salt NbN", "face": "N-ended NbN(111)", "r²SCAN+rVV10_bulk_a_b_c_A": [4.403, 4.403, 4.403], "principal_strains_to_fit_the_film_percent": [4.0, 4.0], "atomic_planes": 7, "atoms_in_its_first_plane": {"N": 3}}, "on_switching": {"about": "The downward state is the upward one inverted. Each polarity has its own lowest interfaces, so these include any change in their bonding or registry, which a real electrode may not follow. The effective screening length is ε₀ times the barrier's change over the displacement field's, and is negative where that bonding outweighs the imperfect screening.", "either_electrode": {"electron_barrier_with_the_polarisation_pointing_away_less_towards_it_eV": {"r²SCAN+rVV10": -0.21, "PBEsol": -0.17, "LDA": -0.16, "RPBE": -0.17, "the_methods_agree_in_sign": "yes", "PBEsol_on_a_finer_k-mesh": -0.17}, "r²SCAN+rVV10_effective_screening_length_A": -0.011}}, "polarised_upwards": {"outcome": "It stays polar, with 100% of the bulk's polarisation across its middle.", "between_the_outermost_cation_planes_A": 18.1, "barriers_at_the_bottom_and_top_eV": {"HSE06's edges on r²SCAN+rVV10's line-up": {"for_electrons": [0.46, 0.67], "for_holes": [3.0, 2.79]}, "r²SCAN+rVV10": {"for_electrons": [0.06, 0.27], "for_holes": [2.09, 1.88]}, "PBEsol": {"for_electrons": [-0.18, -0.01], "for_holes": [1.8, 1.64]}, "LDA": {"for_electrons": [-0.15, 0.01], "for_holes": [1.82, 1.66]}, "RPBE": {"for_electrons": [-0.01, 0.17], "for_holes": [1.84, 1.67]}, "PBEsol_on_a_finer_k-mesh": {"for_electrons": [-0.2, -0.03], "for_holes": [1.83, 1.66]}}, "upward_field_in_the_film_MV_per_cm": {"r²SCAN+rVV10": 1.2, "PBEsol": 0.9, "LDA": 0.9, "RPBE": 0.9}, "r²SCAN+rVV10_in_the_middle": {"upward_polarisation_of_its_structure_at_no_field_uC_per_cm2": 83.1, "upward_displacement_field_uC_per_cm2": 83.5, "strain_across_the_film_percent": 0.1}, "r²SCAN+rVV10_cation_planes_from_the_bottom": {"height_A": [0.0, 2.58, 5.16, 7.75, 10.34, 12.92, 15.5, 18.1], "cations'_offset_above_their_layer's_anions_A": [0.56, 0.61, 0.61, 0.61, 0.61, 0.61, 0.61, 0.63], "that_offset_in_the_bulk_A": [0.61, 0.61, 0.61, 0.61, 0.61, 0.61, 0.61, 0.61], "states_at_the_Fermi_level_per_eV_and_cation": [0.0018, 8e-05, 1.2e-05, 3.7e-06, 6.8e-06, 6.1e-05, 0.00061, 0.0096], "cations'_mean_Bader_charge_e": [1.4, 1.4, 1.41, 1.41, 1.41, 1.41, 1.41, 1.4]}, "r²SCAN+rVV10_interfaces": {"bottom": {"outermost_cations_to_the_electrode's_first_plane_A": 2.89, "that_plane's_buckling_A": 0.13, "outermost_non-metals'_heights_beyond_those_cations_A": {"O": [0.53, 0.57, 0.58]}, "contacts_from_the_film_to_the_electrode": [{"pair": "O–Nb", "per_nm2": 11.0, "shortest_and_mean_A": [2.1, 2.26]}, {"pair": "Zn–Nb", "per_nm2": 7.3, "shortest_and_mean_A": [2.9, 2.95]}, {"pair": "Mg–Nb", "per_nm2": 3.7, "shortest_and_mean_A": [3.01, 3.01]}], "Bader_charge_of_the_electrode's_nearer_half_e_per_nm2": 2.47, "outermost_non-metals'_mean_Bader_charges_e": {"O": -1.36}, "search": "PET-MAD relaxed 192 structures, and DFT tried 4. In J/m² over the chosen one they had 0.00, 0.04, 0.13, 0.09 in r²SCAN+rVV10, roughly, and 0.00, 0.06, 0.11, 0.13 on PET-MAD."}, "top": {"outermost_cations_to_the_electrode's_first_plane_A": 2.03, "that_plane's_buckling_A": 0.02, "outermost_non-metals'_heights_beyond_those_cations_A": {"O": [-0.65, -0.62, -0.61]}, "contacts_from_the_film_to_the_electrode": [{"pair": "Zn–N", "per_nm2": 7.3, "shortest_and_mean_A": [2.01, 2.01]}, {"pair": "Mg–N", "per_nm2": 3.7, "shortest_and_mean_A": [2.08, 2.08]}, {"pair": "Zn–Nb", "per_nm2": 7.3, "shortest_and_mean_A": [3.38, 3.38]}, {"pair": "Mg–Nb", "per_nm2": 7.3, "shortest_and_mean_A": [3.45, 3.53]}], "Bader_charge_of_the_electrode's_nearer_half_e_per_nm2": -2.8, "outermost_non-metals'_mean_Bader_charges_e": {"O": -1.41}, "search": "Of 192 structures relaxed on PET-MAD, no other was distinct and low enough to try in DFT."}}, "r²SCAN+rVV10_structure": {"formula": "O24Mg8Zn16N12Nb9", "cell_A": [[5.607, 0.0, 0.0], [-2.804, 4.858, 0.0], [1.992, -0.183, 29.926]], "atoms_x_y_z_A": "N 0.78 1.88 -5.18; N 3.74 0.09 -5.17; N 3.61 3.25 -5.07; Nb 4.48 1.69 -4.04; Nb 1.66 3.20 -3.62; N 5.53 0.00 -2.95; N 2.62 1.63 -2.91; N -0.09 3.29 -2.82; Nb 1.61 0.04 -2.09; O 1.02 1.37 -0.58; O -1.79 3.45 -0.57; O 0.74 4.85 -0.53; Mg 0.09 3.07 -0.08; Zn 2.94 1.77 -0.04; Zn 2.54 4.83 0.12; O 0.03 3.18 1.90; O 2.84 1.64 1.95; O 2.80 4.84 2.06; Mg -0.88 4.83 2.49; Zn -0.93 1.64 2.63; Zn 1.86 3.20 2.63; O -0.91 4.84 4.48; O -0.91 1.60 4.59; O 1.89 3.22 4.59; Mg -2.76 4.84 5.14; Zn 2.82 1.58 5.17; Zn 0.01 3.24 5.18; O -2.75 4.84 7.12; O 2.83 1.58 7.14; O 0.03 3.23 7.15; Zn -0.89 1.59 7.74; Zn 1.91 3.22 7.74; Mg -0.90 4.84 7.77; O -0.90 1.58 9.72; O 1.90 3.22 9.72; O -0.92 4.83 9.73; Zn 0.03 3.21 10.32; Zn 2.83 1.59 10.33; Mg -2.78 4.83 10.36; O 0.04 3.22 12.30; O 2.84 1.58 12.30; O -2.75 4.83 12.32; Zn -0.89 1.60 12.91; Zn 1.91 3.21 12.91; Mg -0.88 4.83 12.93; O -0.90 1.60 14.88; O 1.91 3.22 14.89; O -0.91 4.84 14.90; Mg -2.78 4.84 15.49; Zn 0.04 3.21 15.50; Zn 2.84 1.60 15.51; O -2.76 4.84 17.45; O 0.05 3.21 17.48; O 2.85 1.60 17.48; Mg -0.89 4.82 18.04; Zn 1.92 3.23 18.12; Zn -0.88 1.60 18.13; N 1.85 0.02 20.12; N 1.93 3.25 20.13; N 4.66 1.61 20.14; Nb 2.63 1.60 21.00; Nb -0.06 0.11 21.06; Nb 0.00 3.23 21.30; N 3.71 0.05 22.29; N 1.05 1.52 22.40; N 3.70 3.26 22.41; Nb -0.88 1.55 23.48; Nb 1.86 3.33 23.65; Nb -0.71 4.62 23.71"}}, "notes_on_the_results": {"doubts": ["In this stack, the bottom electrode's plane 2, counted from the film, rearranged, with atoms 0.8 Å (rms) from its crystal's sites.", "In this stack, in r²SCAN+rVV10 a band edge at a face is within 0.3 eV of the Fermi level or past it, so carriers may spill into the film and screen it more than they would with the true gap."]}, "run_times": ["r²SCAN+rVV10 relaxation of the film's bulk crystal in VASP (12 atoms): 1,563 s on 32 vCPUs (AMD EPYC).", "r²SCAN+rVV10, PBEsol, LDA, RPBE, TASK band edges of the film's bulk crystal in VASP (12 atoms): 233 s on 32 vCPUs (AMD EPYC).", "HSE06 band edges of the film's bulk crystal in VASP (12 atoms): 1,247 s on 32 vCPUs (AMD EPYC).", "r²SCAN+rVV10 Berry phases and PBEsol optical permittivity of the film's bulk crystal in VASP (12 atoms): 594 s on 32 vCPUs (AMD EPYC).", "r²SCAN+rVV10 relaxation of an electrode's bulk crystal in VASP (8 atoms): 891 s on 16 vCPUs (AMD EPYC).", "search for an interface's structure with the learned potential PET-MAD, 2 runs (45 atoms): 222 to 263 s each on 32 vCPUs (AMD EPYC).", "first relaxation of a capacitor with the learned potential PET-MAD, 5 runs (57 to 69 atoms): 12 to 33 s each on 8 vCPUs (AMD EPYC, Intel Xeon).", "r²SCAN+rVV10 relaxation of a capacitor in VASP, with steps from PET-MAD, 5 runs (57 to 69 atoms): 1,823 to 2,372 s each on 32 vCPUs (AMD EPYC, Intel Xeon).", "r²SCAN+rVV10 single point of a capacitor in VASP, with Bader charges by critic2 (69 atoms): 972 s on 32 vCPUs (AMD EPYC).", "PBEsol, LDA, RPBE single points of a capacitor in VASP (69 atoms): 662 s on 32 vCPUs (AMD EPYC).", "PBEsol single point of a capacitor in VASP (69 atoms): 678 s on 32 vCPUs (AMD EPYC).", "r²SCAN+rVV10 single point of a capacitor with spin in VASP (69 atoms): 965 s on 32 vCPUs (AMD EPYC).", "r²SCAN+rVV10 band edges and Berry phase of a crystal that repeats the film's middle in VASP (12 atoms): 105 s on 32 vCPUs (AMD EPYC)."]}